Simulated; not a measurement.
{"formula": "Hf2Zr3P2Te4", "space_group": "R-3m", "property": "plasma frequency and Fermi velocity", "method": {"name": "r²SCAN+rVV10", "program": "The DFT code and BoltzTraP2 26.3.1", "known_error": "In our tests on 28 metals, its plasma frequencies missed the measured ones by 13% in the median and were mostly too high, most of all in the magnets Fe and FeSn, at 1.7 and 2.6 times the measured."}, "notes": ["BoltzTraP2 interpolated the bands from 1600 irreducible k-points. The sums over the Fermi surface are at 300 K, without spin–orbit coupling. The plasma frequency is Drude's, unscreened. All electrons are taken to have one mean free path λ, which isn't calculated. Correlations that make electrons heavier are left out."], "values": {"plasma_frequency_eV": 2.05, "rms_fermi_velocity_1e5_m_per_s": 3.69, "resistivity_times_mean_free_path_1e-16_ohm_m2": 51.8, "lowest_plasma_frequency_eV": 0.87, "highest_plasma_frequency_eV": 2.43, "resistivity_times_mean_free_path_along_best_axis_1e-16_ohm_m2": 37.5, "resistivity_times_mean_free_path_along_worst_axis_1e-16_ohm_m2": 216}, "structure": {"cell": {"a": 3.8, "c": 61.509}, "sites": [["Hf", "6c", 0, 0, 0.4424], ["Zr", "3a", 0, 0, 0], ["Zr", "6c", 0, 0, 0.0641], ["P", "6c", 0, 0, 0.2467], ["Te", "6c", 0, 0, 0.1394], ["Te", "6c", 0, 0, 0.3644]], "relaxed_in": "r²SCAN+rVV10", "starting_structure": "a calculated one, made by putting other elements into a structure from the Materials Project or the Crystallography Open Database and relaxing it with the learned potential PET-OMat"}, "ground_state": {"method": "r²SCAN+rVV10", "program": "dft", "energy_above_hull_meV_per_atom": 19, "magnetic_order": "none"}, "notes_on_the_results": {"notes": ["The plasma frequency is 2.43 eV in the ab plane and 0.87 along c, with a root mean square of 2.05. On their own k-mesh, these sums have 0.28 states per eV and atom at the Fermi level.", "The resistivity times λ is 37.5 × 10⁻¹⁶ Ω m² in the ab plane and 216 along c, with a harmonic mean of 51.8."]}, "run_times": {"this_property": ["r²SCAN+rVV10 single point with band energies, 9 runs (11 atoms, 200 k-points): from 12 s (bands at 112 k-points) to 66 s (bands at 1,600 k-points) on 16 vCPUs (AMD EPYC), summing to 4.3 min.", "BoltzTraP2, band interpolation and Boltzmann transport, 5 runs (11 atoms): from 5 s (7 bands, 40 irreducible k-points) to 26 s (8 bands, 1,600 irreducible k-points) on 4 vCPUs (AMD EPYC), summing to 50 s.", "Together these used 72 vCPU-minutes."]}}